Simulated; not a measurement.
{"formula": "CaYAgGe", "space_group": "F-43m", "property": "band gap", "method": {"name": "HSE06, without phonons or spin–orbit coupling", "program": "dft", "known_error": "In our tests HSE06 closed several narrow gaps, of up to 0.3 eV, and an optical one of 0.75 eV. A zero can also be false where the real crystal has a lower symmetry."}, "values": {"band_gap_eV": 0.0}, "structure": {"cell": {"a": 7.203}, "sites": [["Ca", "4a", 0, 0, 0], ["Y", "4b", 0.5, 0.5, 0.5], ["Ag", "4c", 0.25, 0.25, 0.25], ["Ge", "4d", 0.75, 0.75, 0.75]], "relaxed_in": "r²SCAN", "starting_structure": "a calculated one from the Alexandria database"}, "ground_state": {"method": "r²SCAN", "program": "dft", "energy_above_hull_meV_per_atom": 109, "band_gap_eV": 0.0, "magnetic_order": "none"}, "run_times": {"this_property": ["HSE06 single point with band energies (4 atoms, 6×6×6 k-mesh, bands at 6 k-points): 24 s on 16 vCPUs (AMD EPYC)."]}}